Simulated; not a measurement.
{"formula": "CuAlS2", "space_group": "I-42d", "property": "the band gap in the modified Becke–Johnson potential, a semilocal stand-in for a hybrid", "method": {"name": "the mBJ potential, starting from the crystal as relaxed in r²SCAN", "program": "VASP 6.6.1", "run_in": "mBJ", "in_general": "Tran and Blaha's potential (2009) is made for gaps. It is self-consistent on the ground state's structure and magnetic order, without spin–orbit coupling. In our tests against measured gaps, it erred by 0.2 eV without bias for 29 common s–p semiconductors, where r²SCAN was 0.55 too low. mBJ averaged 0.7 too low for wide-gap insulators, 0.4 for empty d shells and 1.3 for copper(I). Open d shells can be far off. VASP gives the potential and its levels, and our own scripts find the band edges.", "caveats": ["The authors of mBJ fitted its two parameters to the measured band gaps of 23 solids, and this crystal may have been among them."]}, "values": {"band_gap_in_mBJ_in_eV": 2.5, "excess_of_the_least_direct_gap_over_the_band_gap_in_mBJ_in_eV": 0}, "structure": {"cell": {"a": 5.294, "c": 10.478}, "sites": [["Cu", "4a", 0, 0, 0], ["Al", "4b", 0, 0, 0.5], ["S", "8d", 0.2568, 0.25, 0.125]], "relaxed_in": "r²SCAN", "starting_structure": "a measured one from the Crystallography Open Database"}, "notes_on_the_results": {"notes": ["Band gap in mBJ, by VASP, on the structure that r²SCAN gave: 2.50 eV, direct, at Γ.", "The potential's strength c, which follows from the cell's mean of |∇ρ|/ρ, is 1.25. Becke and Johnson's own potential has c = 1.", "Band gap in r²SCAN itself, by our DFT code in the ground state: 2.28 eV, direct, at Γ."]}, "run_times": {"this_calculation": ["VASP, mBJ ground state and band-edge search (8 atoms, 75 k-points): 68 s on 16 vCPUs (Intel Xeon)."]}}